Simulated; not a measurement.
{"material": "amorphous Hf₅₄Zr₄₆ oxide", "nominal_atomic_percent": {"Hf": 18.0, "O": 66.67, "Zr": 15.33}, "how_its_cells_were_made": "The learned potential PET-MAD-S 1.6 cooled 6 melts of about 100 atoms (starting temperature 4100 to 4500 K) at 91 to 98 K/ps, with its pressure corrected to DFT's, to 45% of their starting temperature, and then to 300 K in a few ps. VASP, in r²SCAN+rVV10 without spin, then relaxed each glass's atoms and volume at 0 K. Springs kept the hot anions from pairing. So fast a quench leaves more disorder than a real glass has, and the composition may really crystallise or unmix.", "cell": "Number 3 of 6. One cell's values scatter about the glass's.", "atoms_in_the_cell": {"Hf": 18, "O": 68, "Zr": 16}, "structure": {"method": "A learned potential's quench, last relaxed in r²SCAN+rVV10 by our DFT code.", "cubic_cell_side_angstrom": 10.775, "positions_angstrom": {"Hf": [[1.37, 7.31, 4.49], [1.17, 3.59, 2.94], [2.08, 10.11, 6.43], [4.94, 2.88, 2.84], [10.11, 5.88, 1.4], [6.9, 6.19, 2.53], [2.26, 0.1, 3.5], [3.46, 7.52, 7.68], [2.37, 5.71, 10.28], [8.69, 7.72, 5.28], [7.79, 6.98, 9.84], [4.53, 8.22, 4.16], [9.46, 10.5, 8.06], [6.67, 1.8, 8.45], [8.8, 4.41, 8.19], [7.52, 10.15, 10.55], [2.04, 10.62, 9.54], [8.33, 2.7, 2.44]], "O": [[0.12, 3.01, 4.69], [3.03, 6.95, 1.0], [4.03, 1.03, 2.64], [0.82, 1.18, 10.49], [3.37, 9.68, 0.29], [7.68, 1.12, 1.28], [1.51, 1.74, 2.61], [4.92, 8.19, 6.35], [5.63, 1.12, 6.7], [0.85, 9.43, 4.7], [5.2, 3.56, 4.87], [3.59, 10.11, 5.1], [9.93, 4.36, 2.72], [0.49, 7.19, 2.6], [6.54, 1.69, 3.37], [7.44, 10.61, 7.98], [8.69, 9.66, 1.35], [3.24, 9.55, 8.12], [10.03, 2.77, 8.56], [8.29, 3.34, 4.42], [1.58, 3.96, 9.19], [2.04, 8.03, 6.33], [8.94, 8.73, 9.42], [5.13, 2.71, 0.85], [3.21, 3.85, 3.25], [4.06, 7.06, 9.52], [6.73, 4.19, 2.27], [0.52, 6.88, 0.03], [1.73, 6.69, 8.56], [6.01, 0.64, 9.96], [10.43, 6.84, 5.44], [3.82, 4.39, 10.07], [2.54, 3.45, 6.59], [6.87, 5.58, 8.63], [8.81, 9.18, 3.91], [7.29, 8.08, 6.72], [3.4, 1.35, 9.94], [5.94, 9.9, 1.32], [9.49, 9.28, 6.39], [1.17, 4.54, 1.02], [5.38, 7.56, 2.37], [5.17, 3.1, 8.51], [9.4, 6.43, 8.57], [9.5, 4.74, 10.47], [9.95, 2.41, 1.24], [0.75, 9.3, 10.49], [6.43, 8.45, 9.95], [4.28, 5.7, 6.87], [9.29, 0.88, 3.18], [1.94, 1.19, 7.82], [6.11, 6.55, 4.52], [8.61, 6.34, 3.59], [6.13, 9.47, 4.28], [3.33, 6.6, 4.51], [6.09, 6.09, 0.39], [0.84, 10.14, 2.17], [7.7, 0.39, 5.25], [9.96, 1.03, 6.63], [7.46, 3.2, 9.69], [9.14, 0.47, 9.94], [2.85, 8.78, 3.05], [8.37, 6.82, 1.03], [8.12, 5.6, 6.16], [1.3, 5.17, 4.45], [1.37, 0.89, 5.22], [7.67, 3.0, 7.09], [10.31, 4.36, 6.77], [0.61, 9.69, 8.1]], "Zr": [[0.07, 3.15, 10.33], [6.84, 2.31, 5.38], [10.17, 0.38, 1.09], [0.57, 2.58, 6.62], [4.81, 7.99, 0.45], [5.83, 4.24, 10.29], [3.4, 4.67, 5.22], [6.25, 9.98, 6.29], [0.07, 7.79, 9.01], [1.59, 8.38, 1.35], [4.63, 0.65, 0.66], [7.45, 10.46, 2.93], [9.75, 4.83, 4.87], [9.96, 10.68, 4.89], [6.26, 6.33, 6.55], [3.18, 2.88, 8.58]]}}, "density": {"method": "The volume that VASP's r²SCAN+rVV10 gave after the learned potential's quench.", "known_error": "It was 4% from the measured density (root mean square) in 45 oxide glasses and dense films.", "g_per_cm3": 7.65}, "thermal_conductivity": {"method": "Calculated by the harmonic theory of Allen and Feldman, in r²SCAN+rVV10 without spin, by our plane-wave PAW DFT code. That relaxed the cell's atoms again at its volume, to 0.003 eV/Å, and found its force constants by perturbation theory, at 500 eV and Γ. They were interpolated to 4×4×4 wavevectors, with the long-ranged forces of the Born charges. A mode's diffusivity sums its couplings to the others by the heat flux, and we gave that sum's delta function a Gaussian's standard deviation of 1.1 meV, which is four spacings of the lower half of the modes. The modes have Bose–Einstein statistics, and the structure is frozen at every temperature. Anharmonicity, the long free paths of sound waves, any electrons' heat and a film's interfaces are left out.", "known_error": "It usually reads low, and it failed its check on films. For about 55 bulk oxide glasses at room temperature, it gave a median 0.8 of the measured value, and 0.65 to 1.1 for eight in ten. About a quarter of those were measured as diffusivities, which we multiplied by our own heat capacities. For 19 oxide and nitride films the median was 0.8 too, but that range was 0.5 to 1.6, and it predicted the changes between one laboratory's films no better than assuming none. In–Zn and In–Ga–Zn oxides read 0.45 to 0.75, and no oxide of Hf or Zr could be checked. Other temperatures are nearly unchecked, and the cold values can be much lower still, as Si₃N₄'s was at 100 K.", "at_300_k_w_per_m_k": 0.88, "along_x_y_and_z_at_300_k_w_per_m_k": [0.884, 0.886, 0.871], "by_temperature_w_per_m_k": {"100 K": 0.416, "150 K": 0.591, "200 K": 0.722, "250 K": 0.815, "300 K": 0.88, "400 K": 0.961, "500 K": 1.01, "600 K": 1.03}}, "dielectric_response": {"method": "Perturbation theory in r²SCAN+rVV10 by our DFT code, on a shifted 2×2×2 mesh, with the ions' part from the harmonic modes at Γ. One soft mode can dominate that part in a cell.", "known_error": "These weren't themselves checked against measurements. In 356 oxide cells both constants were a median 2% above those of a method in VASP, whose static constant erred by about 25% against measured oxides. That one was 1.6 to 1.8 times too high for five of nine films with much La or Zr, and only 0.4 to 0.6 of the four highest measured constants, those of Nb₂O₅, SrTa₂O₆, LaLuO₃ and a bismuth borate.", "electronic_dielectric_constant": 4.59, "static_dielectric_constant": 22.5, "mean_born_charges_e": {"Hf": 5.03, "O": -2.54, "Zr": 5.13}}, "run_times": ["r²SCAN+rVV10 relaxation, perturbation theory with a field and Allen–Feldman sums in our DFT code (102 atoms): 713 s on 16 vCPUs (AMD EPYC)."]}